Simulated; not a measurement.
{"formula": "YbZn2Sb2", "space_group": "P-3m1", "property": "optical response and colour of a metal", "method": {"name": "r²SCAN+rVV10", "program": "dft", "known_error": "In our tests on 21 metals, its reflectance near 633 nm missed the measured one by 4 percentage points in the median, but by 19 to 28 in copper, TiN and AuAl₂, and in an earlier test by 38 in VN."}, "notes": ["The spectrum is that of independent particles, without local fields or spin–orbit coupling. The free electrons' damping isn't calculated, but taken as 0.1 eV. The transitions between bands are smeared by 0.1 eV, and their lifetimes, which would smooth peaks and dips, are left out.", "A reflectance is a flat surface's at normal incidence, and the colour is that of its mirror reflection in daylight. They and ε are means over polarisations. The film is free-standing and has that mean ε, and the sunlight is AM1.5G. The sphere is far smaller than the wavelength, and a value for a range is a mean over photon energy.", "Correlation, which makes the electrons of a narrow f band heavier, is left out, so the real plasma energies are probably lower. r²SCAN+rVV10 misplaces the f levels of Yb, so the transitions from or to them are unreliable.", "The lowest plasmon is taken as the first energy at which ε₁ rises through zero with an ε₂ under 2, or under 5 if that zero is sharp. The strongest peak of energy loss can lie far higher. Over 8 eV ε₁ often grazes zero, so the plasmon can be many eV wide, and another zero could have counted. Its energy hasn't been tested against measurement.", "The remaining notes are on the crystal's structure and ground state.", "r²SCAN binds trivalent Yb too weakly, by about 0.6 eV for each Yb atom beyond its usual error, and divalent YbCl₂ by 0.4, in our tests against measurement."], "caution": "The crystal's structure or ground state is in some doubt; see the notes after the results.", "structure": {"cell": {"a": 4.439, "c": 7.192}, "sites": [["Yb", "1a", 0, 0, 0], ["Zn", "2d", "1/3", "2/3", 0.363], ["Sb", "2d", "1/3", "2/3", 0.7459]], "relaxed_in": "r²SCAN+rVV10", "starting_structure": "a calculated one from the Materials Project"}, "values": {"unscreened_plasma_energy_of_free_electrons_eV": 1.87, "least_unscreened_plasma_energy_over_polarisations_eV": 1.22, "polarisation_of_plasmon_and_onset": "across c", "lowest_plasmon_eV": 13.97, "interband_onset_eV": null, "reflectance_percent": {"450 nm": 47, "550 nm": 43, "633 nm": 39, "650 nm": 39}, "permittivity_at_633_nm": {"ε1": 17, "ε2": 6.8}, "interband_ε2": {"0.5 eV": 13, "0.75 eV": 9.0, "1 eV": 8.5, "1.25 eV": 5.4, "1.5 eV": 4.6, "2 eV": 7.2, "3 eV": 22, "5 eV": 10}, "colour_CIELAB": {"L*": 71, "a*": -2, "b*": -5, "C*": 5}, "sunlight_absorbed_by_an_opaque_piece_percent": 60, "daylight_through_a_10_nm_film_percent": 31, "width_of_hyperbolic_range_eV": 0.0, "absorption_of_a_small_sphere_in_water_um2_per_um3": {"400 to 700 nm": 5.7, "700 to 1350 nm": 3.4}, "mean_interband_ε2_from_800_to_2500_nm": 7.7}, "ground_state": {"method": "r²SCAN+rVV10", "program": "dft", "energy_above_hull_meV_per_atom": 0, "magnetic_order": "none"}, "notes_on_the_results": {"notes": ["The free electrons' plasma energy is 1.87 eV (2.1 across c and 1.2 along c). The plasmon is given for light polarised across c, where the crystal conducts best. That polarisation's ε₁ first rises through zero at 0.59 eV, but with an ε₂ of 17 that is too damped to count as a plasmon. The lowest zero that is sharp, or has little loss, is the plasmon at 13.97 eV.", "Up to 8 eV, the mean ε₂ of the transitions between bands has a local peak of 24 at 3.3 eV. For light polarised across c, the ε₂ of the transitions between bands is already over 1 at 0.3 eV, the lowest energy that is looked at, so no onset is given. A clear window, in which it stays under 1 just above the plasmon, is looked for only where the plasmon lies under 5 eV.", "At 633 nm, depending on the polarisation, it reflects 40% across c and 38% along c, a contrast of 2 points.", "Between 0.5 and 5 eV, a small sphere of it in water absorbs with its most prominent peak at 1.04 eV, where its cross-section for each volume is 5.0 μm² per μm³ and ε is 5.1 + 7.8i for the polarisation that absorbs most. By 5 eV that cross-section has risen further, to 52. The sphere's plasmon needs ε₁ near −3.5 and a small ε₂.", "From 0.3 eV, the lowest energy that is looked at, to 0.58 eV, ε₁ is negative for one polarisation and positive for another, and that is the widest of several such stretches. But to count as hyperbolic it has to be larger in size than ε₂ in both, and no such range is 0.05 eV wide. Within that stretch it comes nearest at 0.32 eV, where ε is −19 + 34i across c and 5.3 + 10i along c.", "The remaining notes are on the crystal's structure and ground state.", "r²SCAN puts ytterbium's filled 4f states too high, which often closes a gap. In that functional the crystal's electrons nearly fill whole bands, so the real one may well be a semiconductor.", "Spin–orbit coupling takes the ground state's density of states at the Fermi level from 0.23 to 1.01 per eV per atom. So large a change may come from a sharp peak, and is then unreliable."]}, "run_times": {"this_property": ["r²SCAN+rVV10 single point with independent-particle optics (5 atoms, 576 k-points, 40 empty bands): 14 min on 4 vCPUs (AMD EPYC)."]}}